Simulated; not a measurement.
{"formula": "Sc3GaN", "space_group": "Pm-3m", "property": "dilute substitutional solute", "of": {"solute": "Al"}, "method": {"name": "r²SCAN supercell, relaxed in a fixed cell and corrected for its strain", "program": "dft", "known_error": "In pure non-magnetic metals, plain r²SCAN missed 22 measured heats of solution by 0.13 eV on average and up to 0.5, 32 changes of volume by 0.6 Å³ and up to 3.8, with transition metals' the worst, and 18 bindings with a vacancy by 0.07 eV and up to 0.2, and all three heats at saturation were 0.3 to 0.7 eV too high; no compound was checked."}, "notes": ["One atom of Al took the place of one of Ga or Sc or N in a supercell of 50 atoms that repeats every 9.8 Å, and the atoms were relaxed in the fixed cell. Each of three unlike sites was calculated.", "Only the kinds of vacancy beside the solute were calculated, and the host's commonest may be another."], "values": {"replaces": "Ga", "heat_of_solution_from_its_element_eV": -1.57, "chemical_potential_of_the_replaced_atom_for_that_heat_from_its_element_eV": -2.04, "heat_of_solution_at_saturation_eV": 0.01, "change_of_volume_Å3_per_solute_atom": 2.0, "strongest_binding_with_a_neighbouring_vacancy_that_is_not_rare_at_that_chemical_potential_eV": -0.17, "that_vacancy_is_of": "Sc"}, "structure": {"cell": {"a": 4.369}, "sites": [["Sc", "3c", 0, 0.5, 0.5], ["Ga", "1a", 0, 0, 0], ["N", "1b", 0.5, 0.5, 0.5]], "relaxed_in": "r²SCAN", "starting_structure": "a calculated one, made by putting other elements into a structure from the Materials Project or the Crystallography Open Database and relaxing it with the learned potential PET-OMat"}, "ground_state": {"method": "r²SCAN", "program": "dft", "energy_above_hull_meV_per_atom": 0, "magnetic_order": "none"}, "notes_on_the_results": {"notes": ["Its heat of solution on Ga is −1.57 eV, counted from fcc Al (space group Fm-3m), so dissolving it gives off heat. That is for the growth of the host that favours the solute most, with a chemical potential, counted from the element at 0 K, of −2.04 eV for Ga, in equilibrium with elemental Sc and solid Sc₆N₅ from Alexandria. The heat would be 1.22 eV on Sc and 4.65 eV on N, in the growth that favours each. So those differences needn't be site preferences. The Al prefers the site of Ga to that of Sc by 3.51 eV where the host is grown poorest in Ga, the site of Ga to that of Sc by 1.41 eV where it is poorest in Sc, and the site of Ga to that of Sc by 3.10 eV where it is poorest in N. At saturation the heat on Ga is 0.01 eV, with chemical potentials, counted from the elements at 0 K, of −1.17 eV for Al and −1.63 eV for Ga, in equilibrium with solid Sc₃AlN (structure by analogy). That heat depends on how stable solid Sc₃AlN really is, for which only a predicted structure was used. With little or no cost even then, it may dissolve far beyond the dilute limit, or form a compound that isn't listed.", "With the Al on Ga, relaxing moves the nearest atoms: 12 Sc by under 0.01 Å. The Al stays on the site, and as nearest neighbours has 12 Sc at 3.09 Å. By the cell's stress and the host's bulk modulus, each atom of Al would swell the crystal by 2.0 Å³, or 12% of a mean atom's volume. This state has no moments, and no run started with one on the solute.", "On Sc the Al would change the volume by −6.8 Å³, and has 2 N at 2.03 Å. On N it would change the volume by +34.6 Å³, and has 6 Sc at 2.39 Å.", "Its binding energy with a vacancy of Sc at 3.09 Å is −0.17 eV, so they repel. There the Al, which is on Ga, moves 0.07 Å away from the empty site. With other neighbours it is 0.01 eV for Ga at 4.37 Å. Each is counted from the solute and the vacancy in cells of their own, with every cell corrected for its strain. A lone vacancy takes 1.99 eV on Sc and 2.54 eV on Ga, in the growth for which the heat of solution is given. A kind that takes over 0.3 eV more than the cheapest is rare, and its binding doesn't count.", "No site between the atoms was calculated. Each cell was relaxed again after the Al, or a lone vacancy's neighbour, had been pushed 0.3 Å off its place, so that no symmetry could hold it. That gained no more than 0.02 eV. A lower form may still have been missed. Zero-point motion and the entropy of vibrations are left out."]}, "run_times": {"this_property": ["Choice of a supercell: 3 s on 16 vCPUs (AMD EPYC).", "r²SCAN single point, 3 runs (5 atoms, 1,800 k-points): 73 to 77 s each on 4 vCPUs (Intel Xeon), summing to 3.8 min.", "r²SCAN single point, 14 runs: from 62 s (50 atoms, 3×3×3 k-mesh, spin-polarised) to 13 min (49 atoms, 180 k-points, spin-polarised) on 16 vCPUs, summing to 55 min.", "r²SCAN relaxation in a fixed cell, 23 runs (3×3×3 k-mesh): from 33 s (50 atoms, 3 steps) to 4.6 min (49 atoms, spin-polarised, 5 steps) on 16 vCPUs, summing to 36 min.", "Together these used 25 vCPU-hours.", "Its runs, timed or not, include those on the perfect crystal, but not any shared ones behind its elements' energies and its competing phases."]}}